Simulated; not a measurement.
{"material": "AlN with Sc on 16.7% of the cation sites, as a (0001) film at +1% biaxial strain", "series": ["AlN with n Sc on cation sites, in a cell of 48 formula units, as a film at +1% strain: the number n changes", "AlN with 8 Sc on cation sites, in a cell of 48 formula units, as a film: the strain changes", "AlN with 8 X on cation sites, in a cell of 48 formula units, as a film at +1% strain: the element X changes"], "method": "Plane-wave PAW DFT in our DFT code, with static nuclei, in a neutral periodic cell of 48 formula units, Al40Sc8N48. Structures were searched with the learned potential PET-MAD, which also proposed the steps, and relaxed on r²SCAN+rVV10's forces at the k-point (¼, ¼, ¼). Values in r²SCAN, PBEsol and LDA are each relaxed again in that functional, on its own lattice, and HSE06's are single points on the r²SCAN+rVV10 structures. Energies, gaps and charges are taken on four k-points that include Γ, after a search for lower electronic states, which also tries spin in the main method, and in the others if the gap is narrow. A gap is between the last filled and the first empty level there, a defect's included. The smooth cutoff is centred at 570 eV, or 510 eV in HSE06. The film is a bulk cell with no surfaces, whose plane is held at this strain from the same composition's stress-free wurtzite phase (positive is tensile). Its height is free. The cations are in one fixed quasi-random arrangement. Coordinations are Hoppe's effective ones, with their weighted bond lengths. The layered structure is the wurtzite's own cell, relaxed with each column's mean buckling held at zero, so it needn't be a minimum. Two cells' levels are lined up by the mean electrostatic potential at their N atoms. There is no vibrational, surface or interface energy.", "known_errors": ["The checks against measurements give mean differences, for r²SCAN+rVV10 unless another method is named. Our marks were set beforehand. A value's is in brackets, and changes between compositions or stresses have to be within 50% of their size, with 80% going the right way.", "The lattice constant a, against AlScN and GaScN films: 0.8% off on 13 values (mark 1%); the changes are 31% off; 9 of 9 go the right way. This met our marks.", "The ratio c/a, against AlScN, AlBN, GaScN and ZnMgO films: 0.9% off on 20 values (mark 1.5%); the changes are 33% off; 12 of 12 go the right way. This met our marks.", "The HSE06 gap, against AlScN, AlBN, AlYN and ZnMgO films: 12% off on 13 values (mark 10%); the changes are 39% off; 7 of 8 go the right way. This missed our marks.", "The dopant's share past which rock salt is lower than wurtzite, against where it first appears in films: 33% off on 4 values (mark 25%). This missed our marks. It's 49% against 35 to 40% in AlScN, 37% against 58% in ZnMgO, and 19% against 30% in AlCrN.", "Other dopants weren't checked, nor the effects of vacancies or strain.", "VASP's r²SCAN+rVV10 differs by 1% on 7 energies (of 339 meV per formula unit on average).", "In undoped crystals, on 33 energies (of 350 meV per formula unit on average), the differences from the RPA are 3% for r²SCAN+rVV10, 5% for r²SCAN, 9% for PBEsol, 6% for LDA and 4% for HSE06.", "A doped cell's stress-free phases are searched twice, the second time harder. So a lower form may remain.", "Another quasi-random arrangement of the dopants changed 36 energies between phases by 5% on average, and 27 meV per formula unit at most."], "energy_over_the_wurtzite_phase_meV_per_formula_unit": {"layered hexagonal (held flat)": {"r²SCAN+rVV10": 259.3, "r²SCAN": 267.6, "PBEsol": 219.9, "LDA": 217.7, "HSE06": 257.3, "methods_agree_on_the_sign": "yes"}}, "lowest_of_these": {"r²SCAN+rVV10": "wurtzite", "r²SCAN": "wurtzite", "PBEsol": "wurtzite", "LDA": "wurtzite", "HSE06": "wurtzite"}, "changes": {"from": "AlN with Sc on 16.7% of the cation sites, as a (0001) film at 0% biaxial strain", "the layered hexagonal (held flat) phase's energy over the wurtzite phase's, in meV per formula unit": {"r²SCAN+rVV10": -71.0, "r²SCAN": -69.9, "PBEsol": -68.6, "LDA": -71.3, "HSE06": -69.9, "methods_agree_on_the_sign": "yes"}, "the wurtzite phase's gap, in eV": {"r²SCAN+rVV10": -0.21, "r²SCAN": -0.2, "PBEsol": -0.2, "LDA": -0.21, "HSE06": -0.2, "methods_agree_on_the_sign": "yes"}, "the wurtzite phase's last filled and first empty levels, in eV": {"HSE06": [0.15, -0.04]}}, "phases": {"wurtzite": {"search": "PET-MAD relaxed 17 starts, of which 17 kept this phase, and r²SCAN+rVV10 refined 1.", "r²SCAN+rVV10": {"a_A": 3.212, "c_A": 4.951, "c_over_a": 1.541, "mean_u": 0.3914, "least_and_most_buckling_of_a_column_A": [0.31, 0.6], "volume_per_cation_site_A3": 22.11, "by_element": {"Al": {"coordination": 4.0, "bond_A": 1.906, "bader_charge_e": 2.5}, "Sc": {"coordination": 4.0, "bond_A": 2.074, "bader_charge_e": 1.89}, "N": {"coordination": 3.9, "bond_A": 1.924, "bader_charge_e": -2.4}}, "mean_stress_in_the_plane_GPa": 3.7}, "r²SCAN": {"a_A": 3.215, "c_A": 4.963}, "PBEsol": {"a_A": 3.219, "c_A": 4.947}, "LDA": {"a_A": 3.194, "c_A": 4.901}, "gap_eV": {"r²SCAN+rVV10": 4.05, "r²SCAN": 4.08, "PBEsol": 3.54, "LDA": 3.51, "HSE06": 4.96}}, "layered hexagonal (held flat)": {"r²SCAN+rVV10": {"a_A": 3.212, "c_A": 4.396, "c_over_a": 1.369, "mean_u": 0.5, "least_and_most_buckling_of_a_column_A": [0.0, 0.0], "volume_per_cation_site_A3": 19.64, "by_element": {"Al": {"coordination": 3.7, "bond_A": 1.865, "bader_charge_e": 2.52}, "Sc": {"coordination": 4.5, "bond_A": 2.041, "bader_charge_e": 1.86}, "N": {"coordination": 3.8, "bond_A": 1.887, "bader_charge_e": -2.41}}, "mean_stress_in_the_plane_GPa": -23.7}, "r²SCAN": {"a_A": 3.215, "c_A": 4.41}, "PBEsol": {"a_A": 3.219, "c_A": 4.388}, "LDA": {"a_A": 3.194, "c_A": 4.338}, "gap_eV": {"r²SCAN+rVV10": 2.37, "r²SCAN": 2.4, "PBEsol": 1.94, "LDA": 1.89, "HSE06": 3.21}, "last_filled_and_first_empty_levels'_shifts_from_the_wurtzite_phase_eV": {"HSE06": [1.38, -0.37]}}}, "r²SCAN+rVV10_structure_of_the_wurtzite_phase": {"cell_A": [[9.636, 0.0, 0.0], [0.0, 11.126, 0.0], [0.0, 0.0, 9.901]], "fractional_positions": {"Al": "0.0020 0.0007 0.0013; 0.1643 0.2479 0.9999; 0.9991 0.1634 0.2514; 0.1614 0.4105 0.2498; 0.9952 0.0005 0.5020; 0.1604 0.2498 0.5017; 0.9983 0.1666 0.7508; 0.1621 0.4121 0.7527; 0.0056 0.5028 0.9985; 0.1609 0.7536 0.0015; 0.0027 0.6711 0.2520; 0.1593 0.9206 0.2496; 0.9960 0.4992 0.5047; 0.1580 0.7548 0.5020; 0.9973 0.6673 0.7505; 0.1613 0.9207 0.7533; 0.3297 0.9998 0.0038; 0.4995 0.2506 0.0032; 0.3305 0.1712 0.2485; 0.5038 0.4062 0.2535; 0.5038 0.2448 0.4991; 0.3308 0.1622 0.7528; 0.3314 0.4931 0.0092; 0.4983 0.7524 0.9987; 0.5040 0.9229 0.2528; 0.5077 0.7533 0.5048; 0.4989 0.9189 0.7500; 0.8345 0.2496 0.9987; 0.6689 0.1622 0.2534; 0.6728 0.9988 0.5045; 0.8338 0.2499 0.5033; 0.6686 0.1666 0.7487; 0.8379 0.4177 0.7545; 0.6641 0.4988 0.9977; 0.8415 0.7502 0.0000; 0.8373 0.9190 0.2530; 0.6747 0.5007 0.5061; 0.8347 0.7499 0.5035; 0.6741 0.6709 0.7536; 0.8394 0.9152 0.7495", "Sc": "0.3312 0.0010 0.4899; 0.5012 0.4109 0.7424; 0.3299 0.6714 0.2381; 0.3293 0.4966 0.4832; 0.3295 0.6691 0.7463; 0.6684 0.0002 0.9906; 0.8372 0.4144 0.2422; 0.6686 0.6700 0.2427", "N": "0.9987 0.0029 0.1929; 0.1615 0.2472 0.1916; 0.9971 0.1646 0.4449; 0.1455 0.4087 0.4396; 0.9987 0.0035 0.6938; 0.1646 0.2470 0.6956; 0.9992 0.1659 0.9425; 0.1668 0.4134 0.9457; 0.0154 0.5103 0.1884; 0.1533 0.7618 0.1907; 0.9984 0.6643 0.4455; 0.1491 0.9141 0.4395; 0.0011 0.5001 0.6981; 0.1505 0.7598 0.6934; 0.0022 0.6656 0.9413; 0.1659 0.9188 0.9462; 0.3314 0.0029 0.2026; 0.5024 0.2431 0.1957; 0.3306 0.1830 0.4390; 0.5188 0.4090 0.4494; 0.3293 0.9977 0.7001; 0.4985 0.2311 0.6891; 0.3327 0.1662 0.9472; 0.4963 0.4159 0.9522; 0.3338 0.4820 0.2075; 0.5004 0.7676 0.1868; 0.3328 0.6836 0.4558; 0.5159 0.9141 0.4443; 0.3194 0.4927 0.6912; 0.5143 0.7563 0.6965; 0.3299 0.6625 0.9661; 0.4853 0.9129 0.9402; 0.6700 0.9998 0.2007; 0.8336 0.2354 0.1899; 0.6706 0.1634 0.4468; 0.8341 0.4155 0.4530; 0.6710 0.9993 0.7022; 0.8338 0.2517 0.6962; 0.6660 0.1812 0.9387; 0.8369 0.4182 0.9509; 0.6544 0.4928 0.1871; 0.8478 0.7582 0.1908; 0.6694 0.6653 0.4533; 0.8343 0.9152 0.4470; 0.6811 0.5074 0.6989; 0.8361 0.7514 0.6952; 0.6689 0.6686 0.9501; 0.8489 0.9105 0.9394"}}, "run_times": ["one phase's search with PET-MAD, and its r²SCAN+rVV10 relaxations in our DFT code (96 atoms): 142 s on 4 vCPUs (AMD EPYC).", "one phase's search with PET-MAD, and its r²SCAN+rVV10 relaxations in our DFT code (96 atoms): 111 s on 8 vCPUs (AMD EPYC).", "one phase's r²SCAN+rVV10 relaxations in our DFT code as a clamped film, with starts and steps from PET-MAD (96 atoms): 131 s on 4 vCPUs (AMD EPYC).", "one route's r²SCAN+rVV10 relaxations and elastic bands in our DFT code, with starts and steps from PET-MAD (96 atoms): 545 s on 8 vCPUs (AMD EPYC).", "r²SCAN+rVV10 single points in our DFT code, with a search for lower electronic states and Bader charges (96 atoms): 202 s on 16 vCPUs (AMD EPYC).", "the phases, bands and saddle relaxed again in r²SCAN, in our DFT code, with steps from PET-MAD (96 atoms): 308 s on 8 vCPUs (AMD EPYC).", "r²SCAN single points in our DFT code, with a search for lower electronic states (96 atoms): 81 s on 16 vCPUs (AMD EPYC).", "the phases, bands and saddle relaxed again in PBEsol, in our DFT code, with steps from PET-MAD (96 atoms): 263 s on 8 vCPUs (AMD EPYC).", "PBEsol single points in our DFT code, with a search for lower electronic states (96 atoms): 25 s on 16 vCPUs (AMD EPYC).", "the phases, bands and saddle relaxed again in LDA, in our DFT code, with steps from PET-MAD (96 atoms): 266 s on 8 vCPUs (AMD EPYC).", "LDA single points in our DFT code, with a search for lower electronic states (96 atoms): 25 s on 16 vCPUs (AMD EPYC).", "HSE06 single points in our DFT code, with a search for lower electronic states (96 atoms): 23 s on one H200."]}